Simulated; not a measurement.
{"formula": "Tl2UBr2Cl4", "space_group": "C2/m", "property": "band gap", "method": {"name": "HSE06, without phonons or spin–orbit coupling", "program": "dft", "known_error": "We have no test on such magnets, and in our tests on four magnetic dioxides of actinides HSE06 missed the measured gap by 0.3 eV on average."}, "notes": ["The least direct gap is taken within one spin.", "Spin–orbit coupling, which is left out, may narrow this gap.", "In our tests on 202 insulators with thallium, it took 0.15 eV off the gap in the median, and up to 1.0.", "HSE06's band edges were sought on its k-mesh, at points where the ground state's bands lie at or near their edges, and where its own levels pointed to a narrower gap. So a place that symmetry doesn't fix is usually taken from those bands, and is only rough.", "Coordinates of k are in the reciprocal axes of the conventional cell.", "The remaining notes are on the crystal's structure and ground state.", "The ground state's moments on uranium are the spins alone, without the orbital moments that spin–orbit coupling brings. The real moments on uranium, and their order, may be quite different, or they may vanish.", "r²SCAN+U can choose the wrong magnetic order, or give one to a crystal that really has none."], "caution": "The crystal's structure or ground state is in some doubt; see the notes after the results.", "values": {"band_gap_eV": 3.12, "gap_type": "indirect", "valence_top_at": "Γ", "conduction_bottom_at": "zone-boundary point k = (0.5, 0.5, 0)", "least_direct_gap_eV": 3.18, "least_direct_gap_at": "near k = (0, 0.32, 0)", "band_gap_with_spin_orbit_eV": null, "sizes_of_the_largest_moments_within_atomic_spheres_μB": {"U": 1.87}}, "structure": {"cell": {"a": 13.371, "b": 7.236, "c": 7.534, "beta": 124.89}, "sites": [["Tl", "4i", 0.2413, 0, 0.769], ["U", "2a", 0, 0, 0], ["Br", "4i", 0.2507, 0, 0.3383], ["Cl", "8j", 0.0455, 0.251, 0.8054]], "relaxed_in": "r²SCAN+U (U = 1 eV on uranium)", "starting_structure": "a calculated one from the Alexandria database"}, "ground_state": {"method": "r²SCAN+U", "program": "dft", "energy_above_hull_meV_per_atom": 8, "band_gap_eV": 1.71, "band_gap_with_spin_orbit_eV": 1.59, "magnetic_order": "ferromagnetic", "kind_of_order_is_decided_in_this_method": false}, "notes_on_the_results": {"notes": ["Both edges belong to the majority spin.", "HSE06 with spin–orbit coupling isn't set up here for magnets. The change that the coupling makes in r²SCAN+U would leave a gap of 3.00 eV, but what it does to this partly filled shell there needn't hold in HSE06.", "The remaining notes are on the crystal's structure and ground state.", "The crystal's relaxation moved far from the starting structure.", "The magnetic order is undecided, since the lowest states are too close to rank with confidence. The spins lie 7.2 Å or more apart and hardly couple, so they would be paramagnetic at all but the lowest temperatures.", "The gap depends on the order: in r²SCAN+U and on the same k-points, another state, with opposed spins and no net moment, has a gap that is 0.07 eV wider."]}, "run_times": {"this_property": ["HSE06 single point with band energies, 2 runs (9 atoms, 3×3×3 k-mesh, bands at 8 k-points, spin-polarised): 7.4 to 11 min each on 16 vCPUs (Intel Xeon).", "PBEsol+U single point, 2 runs (9 atoms, 2×2×2 k-mesh, spin-polarised): 9 to 17 s each on 4 vCPUs (Intel Xeon).", "PBEsol+U search for the lowest filling of the orbitals (9 atoms, 2×2×2 k-mesh, spin-polarised, light settings): 24 s on 4 vCPUs (Intel Xeon).", "Together these used 5.1 vCPU-hours."]}}